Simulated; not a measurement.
{"formula": "Na2Ag2HgCl6", "space_group": "C2/m", "property": "Bader charges", "method": {"name": "r²SCAN+rVV10, with Bader's analysis of the density", "program": "our DFT code", "known_error": "In our tests on over 100 crystals, our DFT code's and VASP's mean charges of an element differed by 0.01 e in the median, and by about 0.3 e at most, in perchlorates, where our DFT code's match a calculation with all the electrons."}, "notes": ["A Bader charge is not an oxidation state: in a salt it's usually smaller, and in an alloy it also counts how the atoms share the space.", "Our own script averages the atoms' charges, and gives any maximum of the density on a bond between two like atoms of a non-metal or metalloid to those atoms.", "The values leave out spin–orbit coupling.", "The remaining notes are on the crystal's structure and ground state.", "r²SCAN+rVV10 puts Cu's and Ag's filled d levels too high, so such a compound's gap is typically 1 to 2 eV too narrow, and can close."], "structure": {"cell": {"a": 6.768, "b": 11.826, "c": 6.648, "beta": 108.89}, "sites": [["Na", "4g", 0, 0.3346, 0], ["Ag", "4h", 0, 0.1724, 0.5], ["Hg", "2a", 0, 0, 0], ["Cl", "4i", 0.2356, 0, 0.7594], ["Cl", "8j", 0.2408, 0.167, 0.2491]], "relaxed_in": "r²SCAN+rVV10", "starting_structure": "a calculated one from the Alexandria database"}, "values": {"mean_charges_e": {"Na": 0.88, "Ag": 0.63, "Hg": 0.92, "Cl": -0.66}, "mean_basin_volumes_Å3": {"Na": 8.9, "Ag": 19.2, "Hg": 19.8, "Cl": 29.0}}, "ground_state": {"method": "r²SCAN+rVV10", "program": "our DFT code", "energy_above_hull_meV_per_atom": 19, "magnetic_order": "none"}, "run_times": {"this_property": ["Our DFT code, r²SCAN+rVV10 single point with Bader charges (11 atoms, 180 k-points): 8 s on 16 vCPUs (Intel Xeon)."]}}